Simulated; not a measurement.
{"material": "amorphous As₄₂Ge₁₃Se₄₅", "nominal_atomic_percent": {"As": 42.0, "Ge": 13.0, "Se": 45.0}, "how_its_cells_were_made": "A learned potential (a NEP) cooled 6 melts of about 100 atoms (starting temperature 1200 K) at 0.7 K/ps, under 0.3 GPa, and another, PET-MAD, annealed them. VASP, in r²SCAN+rVV10 without spin, then relaxed each glass's atoms and volume at 0 K. The melts were cooled under a load, which was chosen to bring six trial glasses near their measured densities. So fast a quench leaves more disorder than a real glass has, and the composition may really crystallise or unmix.", "cell": "Number 4 of 6. One cell's values scatter about the glass's.", "atoms_in_the_cell": {"As": 42, "Ge": 13, "Se": 45}, "structure": {"method": "A learned potential's quench, last relaxed in r²SCAN+rVV10 by our DFT code.", "cubic_cell_side_angstrom": 14.336, "positions_angstrom": {"As": [[11.4, 6.34, 6.85], [10.56, 0.16, 1.24], [9.11, 10.31, 1.12], [12.82, 5.37, 8.71], [11.49, 13.89, 4.73], [1.88, 1.89, 12.9], [2.59, 11.32, 3.7], [7.09, 11.59, 5.64], [14.26, 8.56, 5.23], [1.09, 4.24, 13.32], [3.9, 10.74, 7.51], [12.78, 2.89, 8.49], [3.68, 12.78, 2.04], [4.54, 9.7, 3.86], [1.65, 3.55, 2.77], [11.95, 6.87, 3.18], [13.93, 4.99, 11.41], [4.23, 0.48, 3.44], [9.44, 13.42, 11.99], [14.12, 1.23, 11.69], [1.7, 13.35, 0.63], [10.09, 12.81, 8.35], [12.27, 9.74, 6.11], [13.03, 5.35, 1.55], [1.87, 1.21, 3.59], [10.94, 14.26, 10.18], [13.26, 6.33, 5.21], [7.72, 9.05, 2.77], [13.5, 3.31, 2.96], [8.8, 2.57, 13.4], [12.14, 13.54, 7.1], [10.64, 0.87, 13.22], [6.14, 4.49, 5.78], [5.32, 4.81, 0.21], [7.08, 3.24, 7.78], [9.46, 10.84, 5.71], [12.51, 12.34, 10.56], [13.4, 8.9, 2.9], [1.9, 0.74, 6.08], [6.46, 11.15, 3.31], [11.13, 11.64, 12.54], [3.0, 5.35, 12.17]], "Ge": [[8.36, 0.05, 7.52], [9.51, 8.62, 12.79], [7.25, 4.51, 2.7], [5.43, 1.05, 12.38], [5.73, 12.75, 9.93], [13.96, 13.94, 1.92], [2.18, 9.88, 1.74], [6.08, 6.12, 7.62], [7.55, 1.34, 0.8], [11.1, 5.49, 12.93], [1.26, 4.09, 6.44], [5.77, 9.61, 8.64], [3.29, 7.61, 9.6]], "Se": [[0.49, 2.47, 9.73], [13.47, 11.54, 7.17], [8.35, 13.45, 1.08], [4.45, 9.14, 1.5], [1.73, 7.26, 11.35], [3.03, 2.64, 7.08], [7.61, 9.79, 13.61], [11.84, 8.38, 8.05], [4.88, 4.55, 2.59], [3.94, 5.58, 8.54], [3.6, 2.02, 11.17], [11.88, 3.64, 11.68], [0.7, 5.85, 7.94], [1.21, 11.12, 14.29], [9.13, 6.42, 11.95], [10.76, 8.63, 0.47], [10.51, 9.84, 11.04], [8.12, 2.31, 2.88], [5.18, 8.53, 10.65], [12.96, 6.9, 12.66], [0.3, 13.28, 11.19], [3.84, 6.63, 14.04], [2.32, 9.01, 7.93], [6.3, 0.38, 8.76], [7.89, 5.21, 8.88], [7.59, 5.65, 0.66], [5.2, 1.38, 0.38], [9.18, 2.28, 7.17], [0.96, 7.85, 1.86], [2.03, 5.18, 4.49], [13.8, 13.38, 4.24], [12.16, 12.71, 0.85], [3.49, 12.25, 9.33], [13.62, 2.74, 6.22], [10.51, 11.87, 3.83], [7.72, 13.89, 5.29], [13.45, 1.83, 1.05], [9.24, 8.76, 4.6], [10.82, 4.66, 0.83], [8.08, 5.44, 4.72], [7.38, 11.11, 9.49], [6.71, 8.28, 6.92], [7.38, 2.15, 11.52], [5.54, 13.03, 12.28], [4.0, 13.89, 5.66]]}}, "density": {"method": "The volume that VASP's r²SCAN+rVV10 gave after the learned potential's quench.", "known_error": "It was about 4% under the measured density in 32 chalcogenide glasses and films.", "g_per_cm3": 4.31}, "thermal_conductivity": {"method": "Calculated by the harmonic theory of Allen and Feldman, in r²SCAN+rVV10 without spin, by our plane-wave PAW DFT code. That relaxed the cell's atoms again at its volume, to 0.003 eV/Å, and found its force constants by perturbation theory, at 300 eV and Γ. They were interpolated to 4×4×4 wavevectors, with the long-ranged forces of the Born charges. A mode's diffusivity sums its couplings to the others by the heat flux, and we gave that sum's delta function a Gaussian's standard deviation of 0.43 meV, which is four spacings of the lower half of the modes. The modes have Bose–Einstein statistics, and the structure is frozen at every temperature. Anharmonicity, the long free paths of sound waves, any electrons' heat and a film's interfaces are left out.", "known_error": "It usually reads low, and it failed its check on changes. For about 35 chalcogenide glasses and films at room temperature, it gave a median of about 0.75 of the measured value, and 0.6 to 1.15 for eight in ten. Most bulk selenides read about 0.7, as did Ge₂Sb₂Te₅, the best-measured film, while one laboratory's films and two Te-rich glasses mostly read high. It followed the changes among bulk Ge–Ga–Se glasses, but among like tellurides it did worse than assuming none. Other temperatures are unchecked, and many such glasses soften or crystallise below 600 K.", "at_300_k_w_per_m_k": 0.143, "along_x_y_and_z_at_300_k_w_per_m_k": [0.121, 0.158, 0.15], "by_temperature_w_per_m_k": {"100 K": 0.127, "150 K": 0.136, "200 K": 0.14, "250 K": 0.142, "300 K": 0.143, "400 K": 0.144, "500 K": 0.145, "600 K": 0.145}}, "dielectric_response": {"method": "Perturbation theory in r²SCAN+rVV10 by our DFT code, on one shifted k-point, with the ions' part from the harmonic modes at Γ. One soft mode can dominate that part in a cell.", "known_error": "These weren't checked against measurements, and defect levels in a quenched cell's gap can inflate them. In 99 chalcogenide cells the electronic constant was a median 6% above that of a method in VASP, and the static one 9%.", "electronic_dielectric_constant": 7.75, "static_dielectric_constant": 9.72, "mean_born_charges_e": {"As": 0.6, "Ge": 2.44, "Se": -1.26}}, "run_times": ["r²SCAN+rVV10 relaxation, perturbation theory with a field and Allen–Feldman sums in our DFT code (100 atoms): 1,026 s on 16 vCPUs (AMD EPYC)."]}